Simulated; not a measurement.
{"material": "amorphous Sn₂Ta₂O₉ on GaN", "family": "amorphous insulators on GaN and silicon carbide", "design": {"channel": "GaN", "host": "Ta", "guest": "Sn", "share": 0.5, "nitrogen": 0}, "what": "one periodic stack of amorphous Sn₂Ta₂O₉ and GaN(0001), with two interfaces", "formula": "Ga120Sn16Ta16H18N120O81", "method": "Quenched from the melt with the learned potential PET-MAD, and partly relaxed in r²SCAN with the channel's inner planes held. The barriers use this stack's line-up, HSE06 edges for the channel, and dielectric-dependent PBE0 edges for the vibrating glass. The channel is two mirrored halves, whose backs are capped with hydrogen and face each other across a gap.", "check_against_measurements": {"summary": "Barriers for holes were compared with 18 photoemission values from three groups, mostly of simple oxides on GaN. A change of insulator within one group's values was 0.63 eV off, against 1.03 eV for predicting no change, but among the metal oxides alone it was hardly better than predicting no change. Barriers for electrons failed the same check (1.6 eV off, no better than no change), and oxynitrides, the interface's own dipole and the other properties are unchecked.", "properties": {"barrier for holes": {"bar": "missed, with an error in a change of 0.63 eV, where 0.5 was allowed and predicting no change gives 1.03", "least_change_taken_as_resolved": "0.65 eV"}}, "failed": {"barrier for electrons": "an error in a change of 1.63 eV, against a bar of 0.50 and 1.60 for predicting no change"}}, "known_limit": "Against 12 measured cases on GaN and SiC, ten of this method's conduction edges were within about 0.8 eV, as often high as low. MgO's was about 3 eV too low, and that of an oxide of Al and Ti 1.5 eV too high. So a change in the barrier for electrons between insulators was no better than predicting none.", "caveats": ["By our own rule, a cell is partly crystallised if its cations' strongest Bragg peak is over half a perfect crystal's. Glassy ones have 0.15 to 0.4 of it, and some lie between.", "The hybrid's gaps of these glasses can miss those of real films by about 2 eV either way. Silica's is 9.9 eV against a measured 8.9 (Afanas'ev and Stesmans, 2000), and MgO's barriers on GaN are 2.3 eV for holes and 0.1 for electrons, against a measured 1.2 and 2.8 (Supardan and colleagues, 2019)."], "against_photoemission": "This very pair wasn't compared. In the check's Ta₂O₅ on GaN, the insulator's conduction edge over the channel's valence edge is 0.78 eV above one group's measured value, and the barrier for holes is 0.44 eV above one group's measured value. This design may miss by another amount.", "quench_ps": 13.8, "partly_crystallised": false, "strongest_bragg_peak_of_the_cations": 0.235, "barriers_ev": {"electrons": 0.016, "holes": 1.403}, "r2scan_gap_at_one_k_point_ev": 2.129, "largest_force_left_ev_angstrom": 0.05, "structure_from_learned_potential": {"lattice_angstrom": [[9.567, 5.524, 0.0], [-9.567, 5.524, 0.0], [0.0, 0.0, 46.994]], "sites_fractional": [["Ga", 0.0013, 0.5039, 0.5976], ["Ga", 0.1728, 0.8376, 0.5959], ["Ga", 0.0075, 0.0035, 0.5958], ["Ga", 0.17, 0.3364, 0.5978], ["Ga", 0.332, 0.6696, 0.601], ["Ga", 0.3372, 0.1758, 0.5945], ["Ga", 0.5048, 0.5048, 0.5985], ["Ga", 0.6671, 0.836, 0.5952], ["Ga", 0.5064, 0.005, 0.5979], ["Ga", 0.6703, 0.3369, 0.5969], ["Ga", 0.8355, 0.6712, 0.5982], ["Ga", 0.8378, 0.1652, 0.5973], ["N", 0.1682, 0.6684, 0.5837], ["N", 0.3398, 0.0067, 0.5835], ["N", 0.1691, 0.172, 0.5818], ["N", 0.3365, 0.505, 0.5853], ["N", 0.4978, 0.8342, 0.5842], ["N", 0.506, 0.3397, 0.5828], ["N", 0.6696, 0.6695, 0.5833], ["N", 0.8373, 0.9995, 0.5826], ["N", 0.6738, 0.171, 0.5837], ["N", 0.8358, 0.5052, 0.584], ["N", 0.0036, 0.8343, 0.5835], ["N", 0.0021, 0.3372, 0.5843], ["Ga", 0.1673, 0.6664, 0.5423], ["Ga", 0.3346, 0.0009, 0.5419], ["Ga", 0.1667, 0.1677, 0.5411], ["Ga", 0.334, 0.5012, 0.5431], ["Ga", 0.4985, 0.8327, 0.5425], ["Ga", 0.5013, 0.335, 0.5417], ["Ga", 0.667, 0.6663, 0.542], ["Ga", 0.8339, 0.0, 0.5415], ["Ga", 0.6677, 0.1672, 0.5422], ["Ga", 0.8339, 0.501, 0.5423], ["Ga", 0.0, 0.8329, 0.5419], ["Ga", 0.0003, 0.3339, 0.5424], ["N", 0.0, 0.5, 0.5282], ["N", 0.1667, 0.8333, 0.5282], ["N", 0.0, 0.0, 0.5282], ["N", 0.1667, 0.3333, 0.5282], ["N", 0.3333, 0.6667, 0.5282], ["N", 0.3333, 0.1667, 0.5282], ["N", 0.5, 0.5, 0.5282], ["N", 0.6667, 0.8333, 0.5282], ["N", 0.5, 0.0, 0.5282], ["N", 0.6667, 0.3333, 0.5282], ["N", 0.8333, 0.6667, 0.5282], ["N", 0.8333, 0.1667, 0.5282], ["Ga", 0.0, 0.5, 0.4865], ["Ga", 0.1667, 0.8333, 0.4865], ["Ga", 0.0, 0.0, 0.4865], ["Ga", 0.1667, 0.3333, 0.4865], ["Ga", 0.3333, 0.6667, 0.4865], ["Ga", 0.3333, 0.1667, 0.4865], ["Ga", 0.5, 0.5, 0.4865], ["Ga", 0.6667, 0.8333, 0.4865], ["Ga", 0.5, 0.0, 0.4865], ["Ga", 0.6667, 0.3333, 0.4865], ["Ga", 0.8333, 0.6667, 0.4865], ["Ga", 0.8333, 0.1667, 0.4865], ["N", 0.1667, 0.6667, 0.4729], ["N", 0.3333, 1.0, 0.4729], ["N", 0.1667, 0.1667, 0.4729], ["N", 0.3333, 0.5, 0.4729], ["N", 0.5, 0.8333, 0.4729], ["N", 0.5, 0.3333, 0.4729], ["N", 0.6667, 0.6667, 0.4729], ["N", 0.8333, 1.0, 0.4729], ["N", 0.6667, 0.1667, 0.4729], ["N", 0.8333, 0.5, 0.4729], ["N", 0.0, 0.8333, 0.4729], ["N", 1.0, 0.3333, 0.4729], ["Ga", 0.1667, 0.6667, 0.4313], ["Ga", 0.3333, 1.0, 0.4313], ["Ga", 0.1667, 0.1667, 0.4313], ["Ga", 0.3333, 0.5, 0.4313], ["Ga", 0.5, 0.8333, 0.4313], ["Ga", 0.5, 0.3333, 0.4313], ["Ga", 0.6667, 0.6667, 0.4313], ["Ga", 0.8333, 1.0, 0.4313], ["Ga", 0.6667, 0.1667, 0.4313], ["Ga", 0.8333, 0.5, 0.4313], ["Ga", 0.0, 0.8333, 0.4313], ["Ga", 1.0, 0.3333, 0.4313], ["N", 0.0, 0.5, 0.4176], ["N", 0.1667, 0.8333, 0.4176], ["N", 0.0, 0.0, 0.4176], ["N", 0.1667, 0.3333, 0.4176], ["N", 0.3333, 0.6667, 0.4176], ["N", 0.3333, 0.1667, 0.4176], ["N", 0.5, 0.5, 0.4176], ["N", 0.6667, 0.8333, 0.4176], ["N", 0.5, 0.0, 0.4176], ["N", 0.6667, 0.3333, 0.4176], ["N", 0.8333, 0.6667, 0.4176], ["N", 0.8333, 0.1667, 0.4176], ["Ga", 0.0, 0.5, 0.376], ["Ga", 0.1667, 0.8333, 0.376], ["Ga", 0.0, 0.0, 0.376], ["Ga", 0.1667, 0.3333, 0.376], ["Ga", 0.3333, 0.6667, 0.376], ["Ga", 0.3333, 0.1667, 0.376], ["Ga", 0.5, 0.5, 0.376], ["Ga", 0.6667, 0.8333, 0.376], ["Ga", 0.5, 0.0, 0.376], ["Ga", 0.6667, 0.3333, 0.376], ["Ga", 0.8333, 0.6667, 0.376], ["Ga", 0.8333, 0.1667, 0.376], ["N", 0.1667, 0.6667, 0.3624], ["N", 0.3333, 1.0, 0.3624], ["N", 0.1667, 0.1667, 0.3624], ["N", 0.3333, 0.5, 0.3624], ["N", 0.5, 0.8333, 0.3624], ["N", 0.5, 0.3333, 0.3624], ["N", 0.6667, 0.6667, 0.3624], ["N", 0.8333, 1.0, 0.3624], ["N", 0.6667, 0.1667, 0.3624], ["N", 0.8333, 0.5, 0.3624], ["N", 0.0, 0.8333, 0.3624], ["N", 1.0, 0.3333, 0.3624], ["H", 0.3333, 1.0, 0.3407], ["H", 0.1667, 0.1667, 0.3407], ["H", 0.3333, 0.5, 0.3407], ["H", 0.5, 0.8333, 0.3407], ["H", 0.6667, 0.6667, 0.3407], ["H", 0.6667, 0.1667, 0.3407], ["H", 0.8333, 0.5, 0.3407], ["H", 0.0, 0.8333, 0.3407], ["H", 1.0, 0.3333, 0.3407], ["Ga", 0.9983, 0.5005, 0.0001], ["Ga", 0.1702, 0.8368, 0.0007], ["Ga", 0.9977, 0.9988, 0.0001], ["Ga", 0.1619, 0.3281, 0.9987], ["Ga", 0.3274, 0.6658, 0.0009], ["Ga", 0.3324, 0.167, 0.0008], ["Ga", 0.4961, 0.4992, 0.0006], ["Ga", 0.6617, 0.8284, 0.0007], ["Ga", 0.5019, 0.0015, 0.0004], ["Ga", 0.6637, 0.3318, 0.9987], ["Ga", 0.8362, 0.6718, 0.9977], ["Ga", 0.8309, 0.1629, 0.0011], ["N", 0.1639, 0.6674, 0.0144], ["N", 0.3374, 0.004, 0.0143], ["N", 0.1646, 0.1652, 0.0141], ["N", 0.3263, 0.4972, 0.0135], ["N", 0.4964, 0.8316, 0.0141], ["N", 0.4982, 0.3343, 0.0135], ["N", 0.6665, 0.6645, 0.0132], ["N", 0.8295, 0.9941, 0.0142], ["N", 0.6666, 0.1683, 0.014], ["N", 0.8298, 0.5016, 0.0122], ["N", 0.0024, 0.8344, 0.0135], ["N", 0.9976, 0.3315, 0.0131], ["Ga", 0.1663, 0.6669, 0.0554], ["Ga", 0.3341, 0.0007, 0.0554], ["Ga", 0.1664, 0.1666, 0.0551], ["Ga", 0.3319, 0.4991, 0.055], ["Ga", 0.4996, 0.8332, 0.0554], ["Ga", 0.5, 0.3335, 0.055], ["Ga", 0.6674, 0.6664, 0.0548], ["Ga", 0.8331, 0.999, 0.0554], ["Ga", 0.6666, 0.1672, 0.0552], ["Ga", 0.8326, 0.5006, 0.0542], ["Ga", 0.0002, 0.8333, 0.0548], ["Ga", 0.0003, 0.3333, 0.0548], ["N", 0.0, 0.5, 0.0689], ["N", 0.1667, 0.8333, 0.0689], ["N", 0.0, 0.0, 0.0689], ["N", 0.1667, 0.3333, 0.0689], ["N", 0.3333, 0.6667, 0.0689], ["N", 0.3333, 0.1667, 0.0689], ["N", 0.5, 0.5, 0.0689], ["N", 0.6667, 0.8333, 0.0689], ["N", 0.5, 0.0, 0.0689], ["N", 0.6667, 0.3333, 0.0689], ["N", 0.8333, 0.6667, 0.0689], ["N", 0.8333, 0.1667, 0.0689], ["Ga", 0.0, 0.5, 0.1105], ["Ga", 0.1667, 0.8333, 0.1105], ["Ga", 0.0, 0.0, 0.1105], ["Ga", 0.1667, 0.3333, 0.1105], ["Ga", 0.3333, 0.6667, 0.1105], ["Ga", 0.3333, 0.1667, 0.1105], ["Ga", 0.5, 0.5, 0.1105], ["Ga", 0.6667, 0.8333, 0.1105], ["Ga", 0.5, 0.0, 0.1105], ["Ga", 0.6667, 0.3333, 0.1105], ["Ga", 0.8333, 0.6667, 0.1105], ["Ga", 0.8333, 0.1667, 0.1105], ["N", 0.1667, 0.6667, 0.1242], ["N", 0.3333, 1.0, 0.1242], ["N", 0.1667, 0.1667, 0.1242], ["N", 0.3333, 0.5, 0.1242], ["N", 0.5, 0.8333, 0.1242], ["N", 0.5, 0.3333, 0.1242], ["N", 0.6667, 0.6667, 0.1242], ["N", 0.8333, 1.0, 0.1242], ["N", 0.6667, 0.1667, 0.1242], ["N", 0.8333, 0.5, 0.1242], ["N", 0.0, 0.8333, 0.1242], ["N", 1.0, 0.3333, 0.1242], ["Ga", 0.1667, 0.6667, 0.1658], ["Ga", 0.3333, 1.0, 0.1658], ["Ga", 0.1667, 0.1667, 0.1658], ["Ga", 0.3333, 0.5, 0.1658], ["Ga", 0.5, 0.8333, 0.1658], ["Ga", 0.5, 0.3333, 0.1658], ["Ga", 0.6667, 0.6667, 0.1658], ["Ga", 0.8333, 1.0, 0.1658], ["Ga", 0.6667, 0.1667, 0.1658], ["Ga", 0.8333, 0.5, 0.1658], ["Ga", 0.0, 0.8333, 0.1658], ["Ga", 1.0, 0.3333, 0.1658], ["N", 0.0, 0.5, 0.1794], ["N", 0.1667, 0.8333, 0.1794], ["N", 0.0, 0.0, 0.1794], ["N", 0.1667, 0.3333, 0.1794], ["N", 0.3333, 0.6667, 0.1794], ["N", 0.3333, 0.1667, 0.1794], ["N", 0.5, 0.5, 0.1794], ["N", 0.6667, 0.8333, 0.1794], ["N", 0.5, 0.0, 0.1794], ["N", 0.6667, 0.3333, 0.1794], ["N", 0.8333, 0.6667, 0.1794], ["N", 0.8333, 0.1667, 0.1794], ["Ga", 0.0, 0.5, 0.2211], ["Ga", 0.1667, 0.8333, 0.2211], ["Ga", 0.0, 0.0, 0.2211], ["Ga", 0.1667, 0.3333, 0.2211], ["Ga", 0.3333, 0.6667, 0.2211], ["Ga", 0.3333, 0.1667, 0.2211], ["Ga", 0.5, 0.5, 0.2211], ["Ga", 0.6667, 0.8333, 0.2211], ["Ga", 0.5, 0.0, 0.2211], ["Ga", 0.6667, 0.3333, 0.2211], ["Ga", 0.8333, 0.6667, 0.2211], ["Ga", 0.8333, 0.1667, 0.2211], ["N", 0.1667, 0.6667, 0.2347], ["N", 0.3333, 1.0, 0.2347], ["N", 0.1667, 0.1667, 0.2347], ["N", 0.3333, 0.5, 0.2347], ["N", 0.5, 0.8333, 0.2347], ["N", 0.5, 0.3333, 0.2347], ["N", 0.6667, 0.6667, 0.2347], ["N", 0.8333, 1.0, 0.2347], ["N", 0.6667, 0.1667, 0.2347], ["N", 0.8333, 0.5, 0.2347], ["N", 0.0, 0.8333, 0.2347], ["N", 1.0, 0.3333, 0.2347], ["H", 0.3333, 1.0, 0.2564], ["H", 0.1667, 0.1667, 0.2564], ["H", 0.3333, 0.5, 0.2564], ["H", 0.5, 0.8333, 0.2564], ["H", 0.6667, 0.6667, 0.2564], ["H", 0.6667, 0.1667, 0.2564], ["H", 0.8333, 0.5, 0.2564], ["H", 0.0, 0.8333, 0.2564], ["H", 1.0, 0.3333, 0.2564], ["O", 0.3192, 0.1691, 0.9611], ["O", 0.4891, 0.8361, 0.9203], ["O", 0.3094, 0.6684, 0.6394], ["O", 0.5654, 0.1607, 0.7149], ["Ta", 0.4664, 0.6532, 0.9388], ["O", 0.2015, 0.8558, 0.6352], ["O", 0.15, 0.3109, 0.6366], ["O", 0.839, 0.9413, 0.7388], ["Ta", 0.1778, 0.1622, 0.9393], ["Ta", 0.7488, 0.7697, 0.6602], ["Ta", 0.0235, 0.4821, 0.777], ["O", 0.6416, 0.3269, 0.9604], ["O", 0.3022, 0.849, 0.7518], ["Sn", 0.1598, 0.3432, 0.721], ["Sn", 0.2199, 0.0227, 0.658], ["O", 0.7948, 0.7159, 0.7842], ["O", 0.5799, 0.0039, 0.7594], ["O", 0.9316, 0.2922, 0.7934], ["O", 0.7988, 0.9377, 0.919], ["O", 0.34, 0.4428, 0.7465], ["O", 0.7728, 0.2402, 0.6746], ["O", 0.6213, 0.8076, 0.9613], ["O", 0.466, 0.595, 0.7986], ["O", 0.8567, 0.7303, 0.9601], ["Sn", 0.6523, 0.5377, 0.8852], ["O", 0.1573, 0.9599, 0.7385], ["O", 0.1469, 0.2937, 0.9596], ["O", 0.3161, 0.6703, 0.9606], ["O", 0.9944, 0.5109, 0.9619], ["O", 0.084, 0.9854, 0.915], ["O", 0.4756, 0.5254, 0.9625], ["O", 0.9302, 0.7543, 0.7215], ["Ta", 0.0172, 0.1615, 0.6572], ["O", 0.025, 0.639, 0.7547], ["O", 0.4284, 0.1281, 0.6719], ["O", 0.0711, 0.4258, 0.745], ["O", 0.5144, 0.9965, 0.9607], ["O", 0.6862, 0.1305, 0.9116], ["O", 0.1177, 0.1668, 0.7404], ["Sn", 0.8585, 0.915, 0.7791], ["O", 0.4456, 0.3639, 0.6994], ["O", 0.8374, 0.6942, 0.6382], ["Sn", 0.8168, 0.6157, 0.7522], ["Sn", 0.4469, 0.9936, 0.7876], ["O", 0.8768, 0.9365, 0.679], ["O", 0.5255, 0.5976, 0.9053], ["O", 0.2666, 0.2822, 0.9079], ["Ta", 0.7261, 0.4076, 0.8221], ["O", 0.9985, 0.5262, 0.6371], ["O", 0.178, 0.573, 0.7999], ["O", 0.0453, 0.0155, 0.7937], ["Ta", 0.588, 0.0972, 0.6728], ["O", 0.2859, 0.2972, 0.7945], ["O", 0.6343, 0.3604, 0.8963], ["Sn", 0.3624, 0.6649, 0.8205], ["O", 0.8207, 0.7064, 0.9011], ["O", 0.7568, 0.9868, 0.8018], ["O", 0.583, 0.4033, 0.7999], ["Sn", 0.1752, 0.6913, 0.6626], ["O", 0.7458, 0.5377, 0.8481], ["Sn", 0.0037, 0.9786, 0.7155], ["Ta", 0.6792, 0.9937, 0.9366], ["O", 0.0042, 0.0113, 0.961], ["O", 0.4331, 0.8623, 0.8173], ["O", 0.3474, 0.6077, 0.8592], ["O", 0.198, 0.7329, 0.9129], ["O", 0.05, 0.0191, 0.6344], ["O", 0.8672, 0.1355, 0.6347], ["Ta", 0.4478, 0.4366, 0.7799], ["O", 0.1352, 0.8613, 0.6866], ["O", 0.596, 0.5277, 0.7435], ["O", 0.8674, 0.5004, 0.7956], ["O", 0.8426, 0.3455, 0.8431], ["O", 0.1398, 0.3458, 0.8651], ["O", 0.1431, 0.1118, 0.6845], ["Ta", 0.4719, 0.5626, 0.7148], ["O", 0.3368, 0.2028, 0.6333], ["O", 0.7521, 0.4165, 0.7431], ["O", 0.4637, 0.435, 0.8634], ["O", 0.6354, 0.1791, 0.8115], ["Sn", 0.9486, 0.3051, 0.8734], ["O", 0.2176, 0.8663, 0.9629], ["Ta", 0.1365, 0.7826, 0.7248], ["O", 0.6673, 0.8288, 0.6344], ["Sn", 0.5059, 0.3489, 0.6584], ["O", 0.8492, 0.1243, 0.8533], ["O", 0.2785, 0.7576, 0.7028], ["O", 0.547, 0.0275, 0.6358], ["Sn", 0.5787, 0.2219, 0.9259], ["O", 0.6818, 0.4307, 0.6876], ["Sn", 0.8469, 0.4423, 0.6674], ["Ta", 0.3205, 0.4455, 0.8818], ["O", 0.3955, 0.0519, 0.9156], ["O", 0.4285, 0.254, 0.7537], ["Sn", 0.1193, 0.5463, 0.9311], ["O", 0.2999, 0.4993, 0.6963], ["O", 0.3166, 0.0499, 0.7978], ["O", 0.5007, 0.7212, 0.734], ["O", 0.9645, 0.408, 0.9068], ["Sn", 0.4683, 0.8768, 0.7278], ["Ta", 0.3388, 0.8816, 0.934], ["Ta", 0.7949, 0.156, 0.817], ["O", 0.5669, 0.9388, 0.6911], ["Sn", 0.2206, 0.1157, 0.7717], ["O", 0.6722, 0.3484, 0.6364], ["Ta", 0.9057, 0.8513, 0.9286], ["Ta", 0.5722, 0.3231, 0.7251], ["O", 0.0163, 0.5841, 0.6909], ["O", 0.7988, 0.1144, 0.9635], ["O", 0.0144, 0.2503, 0.6913], ["O", 0.6231, 0.6583, 0.6881], ["O", 0.282, 0.5294, 0.9167], ["O", 0.5289, 0.5133, 0.6372]]}, "structure_after_r2scan": {"lattice_angstrom": [[9.567, 5.524, 0.0], [-9.567, 5.524, 0.0], [0.0, 0.0, 46.994]], "sites_fractional": [["Ga", 0.9997, 0.501, 0.5966], ["Ga", 0.171, 0.8358, 0.5967], ["Ga", 0.0058, 0.002, 0.5956], ["Ga", 0.1681, 0.3345, 0.5973], ["Ga", 0.3328, 0.6672, 0.5991], ["Ga", 0.3357, 0.1748, 0.5947], ["Ga", 0.5043, 0.5036, 0.5983], ["Ga", 0.6668, 0.8343, 0.595], ["Ga", 0.5056, 0.0034, 0.5971], ["Ga", 0.6687, 0.3352, 0.5962], ["Ga", 0.8342, 0.6684, 0.5983], ["Ga", 0.8357, 0.163, 0.5969], ["N", 0.1674, 0.6679, 0.5837], ["N", 0.3374, 0.0047, 0.5841], ["N", 0.168, 0.1704, 0.5818], ["N", 0.3357, 0.502, 0.5847], ["N", 0.4984, 0.8333, 0.5837], ["N", 0.5044, 0.338, 0.5827], ["N", 0.6695, 0.6678, 0.5831], ["N", 0.8365, 0.998, 0.5824], ["N", 0.6725, 0.17, 0.5833], ["N", 0.8348, 0.5036, 0.5837], ["N", 0.0025, 0.8324, 0.5838], ["N", 0.0006, 0.335, 0.5838], ["Ga", 0.1671, 0.6668, 0.5421], ["Ga", 0.3341, 0.0006, 0.542], ["Ga", 0.1666, 0.1676, 0.5411], ["Ga", 0.3339, 0.5004, 0.5427], ["Ga", 0.4991, 0.8329, 0.542], ["Ga", 0.5009, 0.3347, 0.5416], ["Ga", 0.6671, 0.6662, 0.5419], ["Ga", 0.8339, 0.9998, 0.5414], ["Ga", 0.6677, 0.1673, 0.5419], ["Ga", 0.8336, 0.501, 0.542], ["Ga", 0.9998, 0.8326, 0.542], ["Ga", 0.0001, 0.3334, 0.5421], ["N", 0.0, 0.5, 0.5282], ["N", 0.1667, 0.8333, 0.5282], ["N", 0.0, 0.0, 0.5282], ["N", 0.1667, 0.3333, 0.5282], ["N", 0.3333, 0.6667, 0.5282], ["N", 0.3333, 0.1667, 0.5282], ["N", 0.5, 0.5, 0.5282], ["N", 0.6667, 0.8333, 0.5282], ["N", 0.5, 0.0, 0.5282], ["N", 0.6667, 0.3333, 0.5282], ["N", 0.8333, 0.6667, 0.5282], ["N", 0.8333, 0.1667, 0.5282], ["Ga", 0.0, 0.5, 0.4865], ["Ga", 0.1667, 0.8333, 0.4865], ["Ga", 0.0, 0.0, 0.4865], ["Ga", 0.1667, 0.3333, 0.4865], ["Ga", 0.3333, 0.6667, 0.4865], ["Ga", 0.3333, 0.1667, 0.4865], ["Ga", 0.5, 0.5, 0.4865], ["Ga", 0.6667, 0.8333, 0.4865], ["Ga", 0.5, 0.0, 0.4865], ["Ga", 0.6667, 0.3333, 0.4865], ["Ga", 0.8333, 0.6667, 0.4865], ["Ga", 0.8333, 0.1667, 0.4865], ["N", 0.1667, 0.6667, 0.4729], ["N", 0.3333, 1.0, 0.4729], ["N", 0.1667, 0.1667, 0.4729], ["N", 0.3333, 0.5, 0.4729], ["N", 0.5, 0.8333, 0.4729], ["N", 0.5, 0.3333, 0.4729], ["N", 0.6667, 0.6667, 0.4729], ["N", 0.8333, 1.0, 0.4729], ["N", 0.6667, 0.1667, 0.4729], ["N", 0.8333, 0.5, 0.4729], ["N", 0.0, 0.8333, 0.4729], ["N", 1.0, 0.3333, 0.4729], ["Ga", 0.1667, 0.6667, 0.4313], ["Ga", 0.3333, 1.0, 0.4313], ["Ga", 0.1667, 0.1667, 0.4313], ["Ga", 0.3333, 0.5, 0.4313], ["Ga", 0.5, 0.8333, 0.4313], ["Ga", 0.5, 0.3333, 0.4313], ["Ga", 0.6667, 0.6667, 0.4313], ["Ga", 0.8333, 1.0, 0.4313], ["Ga", 0.6667, 0.1667, 0.4313], ["Ga", 0.8333, 0.5, 0.4313], ["Ga", 0.0, 0.8333, 0.4313], ["Ga", 1.0, 0.3333, 0.4313], ["N", 0.0, 0.5, 0.4176], ["N", 0.1667, 0.8333, 0.4176], ["N", 0.0, 0.0, 0.4176], ["N", 0.1667, 0.3333, 0.4176], ["N", 0.3333, 0.6667, 0.4176], ["N", 0.3333, 0.1667, 0.4176], ["N", 0.5, 0.5, 0.4176], ["N", 0.6667, 0.8333, 0.4176], ["N", 0.5, 0.0, 0.4176], ["N", 0.6667, 0.3333, 0.4176], ["N", 0.8333, 0.6667, 0.4176], ["N", 0.8333, 0.1667, 0.4176], ["Ga", 0.0, 0.5, 0.376], ["Ga", 0.1667, 0.8333, 0.376], ["Ga", 0.0, 0.0, 0.376], ["Ga", 0.1667, 0.3333, 0.376], ["Ga", 0.3333, 0.6667, 0.376], ["Ga", 0.3333, 0.1667, 0.376], ["Ga", 0.5, 0.5, 0.376], ["Ga", 0.6667, 0.8333, 0.376], ["Ga", 0.5, 0.0, 0.376], ["Ga", 0.6667, 0.3333, 0.376], ["Ga", 0.8333, 0.6667, 0.376], ["Ga", 0.8333, 0.1667, 0.376], ["N", 0.1667, 0.6667, 0.3624], ["N", 0.3333, 1.0, 0.3624], ["N", 0.1667, 0.1667, 0.3624], ["N", 0.3333, 0.5, 0.3624], ["N", 0.5, 0.8333, 0.3624], ["N", 0.5, 0.3333, 0.3624], ["N", 0.6667, 0.6667, 0.3624], ["N", 0.8333, 1.0, 0.3624], ["N", 0.6667, 0.1667, 0.3624], ["N", 0.8333, 0.5, 0.3624], ["N", 0.0, 0.8333, 0.3624], ["N", 1.0, 0.3333, 0.3624], ["H", 0.3333, 1.0, 0.3407], ["H", 0.1667, 0.1667, 0.3407], ["H", 0.3333, 0.5, 0.3407], ["H", 0.5, 0.8333, 0.3407], ["H", 0.6667, 0.6667, 0.3407], ["H", 0.6667, 0.1667, 0.3407], ["H", 0.8333, 0.5, 0.3407], ["H", 0.0, 0.8333, 0.3407], ["H", 1.0, 0.3333, 0.3407], ["Ga", 0.9975, 0.4988, 1.0], ["Ga", 0.1698, 0.8354, 0.0008], ["Ga", 0.9971, 0.9977, 0.0005], ["Ga", 0.1616, 0.3271, 0.9989], ["Ga", 0.327, 0.6643, 0.0008], ["Ga", 0.3323, 0.1661, 0.001], ["Ga", 0.4963, 0.4988, 0.0009], ["Ga", 0.6611, 0.8273, 0.0008], ["Ga", 0.501, 0.9996, 0.0004], ["Ga", 0.6629, 0.3302, 0.9988], ["Ga", 0.8356, 0.6711, 0.9979], ["Ga", 0.8298, 0.1616, 0.001], ["N", 0.1634, 0.6657, 0.0142], ["N", 0.3369, 0.0029, 0.0142], ["N", 0.1645, 0.1643, 0.0141], ["N", 0.3263, 0.4963, 0.0135], ["N", 0.4957, 0.8301, 0.0141], ["N", 0.4979, 0.3336, 0.0135], ["N", 0.6665, 0.6641, 0.0134], ["N", 0.829, 0.9933, 0.0142], ["N", 0.6657, 0.1666, 0.014], ["N", 0.8297, 0.5006, 0.0121], ["N", 0.0022, 0.8336, 0.0135], ["N", 0.997, 0.3299, 0.013], ["Ga", 0.1662, 0.6666, 0.0554], ["Ga", 0.3341, 0.0006, 0.0554], ["Ga", 0.1664, 0.1666, 0.0553], ["Ga", 0.3318, 0.4991, 0.055], ["Ga", 0.4994, 0.8331, 0.0554], ["Ga", 0.5, 0.3334, 0.055], ["Ga", 0.6674, 0.6665, 0.055], ["Ga", 0.8329, 0.9989, 0.0554], ["Ga", 0.6664, 0.167, 0.0552], ["Ga", 0.8325, 0.5005, 0.0542], ["Ga", 0.0002, 0.8332, 0.0549], ["Ga", 0.0001, 0.333, 0.0548], ["N", 0.0, 0.5, 0.0689], ["N", 0.1667, 0.8333, 0.0689], ["N", 0.0, 0.0, 0.0689], ["N", 0.1667, 0.3333, 0.0689], ["N", 0.3333, 0.6667, 0.0689], ["N", 0.3333, 0.1667, 0.0689], ["N", 0.5, 0.5, 0.0689], ["N", 0.6667, 0.8333, 0.0689], ["N", 0.5, 0.0, 0.0689], ["N", 0.6667, 0.3333, 0.0689], ["N", 0.8333, 0.6667, 0.0689], ["N", 0.8333, 0.1667, 0.0689], ["Ga", 0.0, 0.5, 0.1105], ["Ga", 0.1667, 0.8333, 0.1105], ["Ga", 0.0, 0.0, 0.1105], ["Ga", 0.1667, 0.3333, 0.1105], ["Ga", 0.3333, 0.6667, 0.1105], ["Ga", 0.3333, 0.1667, 0.1105], ["Ga", 0.5, 0.5, 0.1105], ["Ga", 0.6667, 0.8333, 0.1105], ["Ga", 0.5, 0.0, 0.1105], ["Ga", 0.6667, 0.3333, 0.1105], ["Ga", 0.8333, 0.6667, 0.1105], ["Ga", 0.8333, 0.1667, 0.1105], ["N", 0.1667, 0.6667, 0.1242], ["N", 0.3333, 1.0, 0.1242], ["N", 0.1667, 0.1667, 0.1242], ["N", 0.3333, 0.5, 0.1242], ["N", 0.5, 0.8333, 0.1242], ["N", 0.5, 0.3333, 0.1242], ["N", 0.6667, 0.6667, 0.1242], ["N", 0.8333, 1.0, 0.1242], ["N", 0.6667, 0.1667, 0.1242], ["N", 0.8333, 0.5, 0.1242], ["N", 0.0, 0.8333, 0.1242], ["N", 1.0, 0.3333, 0.1242], ["Ga", 0.1667, 0.6667, 0.1658], ["Ga", 0.3333, 1.0, 0.1658], ["Ga", 0.1667, 0.1667, 0.1658], ["Ga", 0.3333, 0.5, 0.1658], ["Ga", 0.5, 0.8333, 0.1658], ["Ga", 0.5, 0.3333, 0.1658], ["Ga", 0.6667, 0.6667, 0.1658], ["Ga", 0.8333, 1.0, 0.1658], ["Ga", 0.6667, 0.1667, 0.1658], ["Ga", 0.8333, 0.5, 0.1658], ["Ga", 0.0, 0.8333, 0.1658], ["Ga", 1.0, 0.3333, 0.1658], ["N", 0.0, 0.5, 0.1794], ["N", 0.1667, 0.8333, 0.1794], ["N", 0.0, 0.0, 0.1794], ["N", 0.1667, 0.3333, 0.1794], ["N", 0.3333, 0.6667, 0.1794], ["N", 0.3333, 0.1667, 0.1794], ["N", 0.5, 0.5, 0.1794], ["N", 0.6667, 0.8333, 0.1794], ["N", 0.5, 0.0, 0.1794], ["N", 0.6667, 0.3333, 0.1794], ["N", 0.8333, 0.6667, 0.1794], ["N", 0.8333, 0.1667, 0.1794], ["Ga", 0.0, 0.5, 0.2211], ["Ga", 0.1667, 0.8333, 0.2211], ["Ga", 0.0, 0.0, 0.2211], ["Ga", 0.1667, 0.3333, 0.2211], ["Ga", 0.3333, 0.6667, 0.2211], ["Ga", 0.3333, 0.1667, 0.2211], ["Ga", 0.5, 0.5, 0.2211], ["Ga", 0.6667, 0.8333, 0.2211], ["Ga", 0.5, 0.0, 0.2211], ["Ga", 0.6667, 0.3333, 0.2211], ["Ga", 0.8333, 0.6667, 0.2211], ["Ga", 0.8333, 0.1667, 0.2211], ["N", 0.1667, 0.6667, 0.2347], ["N", 0.3333, 1.0, 0.2347], ["N", 0.1667, 0.1667, 0.2347], ["N", 0.3333, 0.5, 0.2347], ["N", 0.5, 0.8333, 0.2347], ["N", 0.5, 0.3333, 0.2347], ["N", 0.6667, 0.6667, 0.2347], ["N", 0.8333, 1.0, 0.2347], ["N", 0.6667, 0.1667, 0.2347], ["N", 0.8333, 0.5, 0.2347], ["N", 0.0, 0.8333, 0.2347], ["N", 1.0, 0.3333, 0.2347], ["H", 0.3333, 1.0, 0.2564], ["H", 0.1667, 0.1667, 0.2564], ["H", 0.3333, 0.5, 0.2564], ["H", 0.5, 0.8333, 0.2564], ["H", 0.6667, 0.6667, 0.2564], ["H", 0.6667, 0.1667, 0.2564], ["H", 0.8333, 0.5, 0.2564], ["H", 0.0, 0.8333, 0.2564], ["H", 1.0, 0.3333, 0.2564], ["O", 0.3183, 0.166, 0.9612], ["O", 0.4878, 0.8302, 0.9202], ["O", 0.3121, 0.6611, 0.6377], ["O", 0.5513, 0.1441, 0.7136], ["Ta", 0.4666, 0.6483, 0.9386], ["O", 0.1903, 0.8482, 0.6371], ["O", 0.142, 0.3116, 0.6362], ["O", 0.831, 0.9291, 0.7366], ["Ta", 0.1752, 0.1573, 0.9398], ["Ta", 0.7375, 0.7539, 0.6598], ["Ta", 0.0113, 0.463, 0.7755], ["O", 0.6392, 0.3182, 0.9607], ["O", 0.2791, 0.8121, 0.7489], ["Sn", 0.1514, 0.3243, 0.7197], ["Sn", 0.2123, 0.0233, 0.6585], ["O", 0.7823, 0.7075, 0.7833], ["O", 0.5501, 0.9875, 0.7583], ["O", 0.9127, 0.2733, 0.7901], ["O", 0.7978, 0.9334, 0.9191], ["O", 0.3283, 0.4253, 0.7459], ["O", 0.7681, 0.2431, 0.674], ["O", 0.62, 0.8041, 0.9614], ["O", 0.4508, 0.5731, 0.7981], ["O", 0.8544, 0.7264, 0.9601], ["Sn", 0.6529, 0.5325, 0.8852], ["O", 0.1272, 0.9269, 0.7425], ["O", 0.1484, 0.2934, 0.9597], ["O", 0.3146, 0.6639, 0.9604], ["O", 0.9934, 0.5006, 0.9616], ["O", 0.0841, 0.9797, 0.9154], ["O", 0.4772, 0.5228, 0.9627], ["O", 0.9058, 0.7242, 0.721], ["Ta", 0.0101, 0.1612, 0.6565], ["O", 0.0118, 0.6172, 0.7521], ["O", 0.4204, 0.1164, 0.6705], ["O", 0.0664, 0.4109, 0.7435], ["O", 0.5099, 0.9876, 0.9608], ["O", 0.6795, 0.1238, 0.912], ["O", 0.1079, 0.1471, 0.7387], ["Sn", 0.8391, 0.9045, 0.7774], ["O", 0.4346, 0.3515, 0.6988], ["O", 0.8318, 0.6786, 0.6389], ["Sn", 0.8036, 0.595, 0.7538], ["Sn", 0.3927, 0.9371, 0.7837], ["O", 0.8668, 0.9221, 0.6778], ["O", 0.5253, 0.5907, 0.9052], ["O", 0.261, 0.2737, 0.9076], ["Ta", 0.7254, 0.3995, 0.8213], ["O", 0.9952, 0.5186, 0.6365], ["O", 0.1613, 0.5488, 0.7995], ["O", 0.0213, 0.0145, 0.794], ["Ta", 0.5856, 0.0931, 0.6718], ["O", 0.2764, 0.2762, 0.7946], ["O", 0.6336, 0.3568, 0.8975], ["Sn", 0.3444, 0.6371, 0.8204], ["O", 0.8204, 0.7027, 0.9007], ["O", 0.734, 0.9733, 0.8001], ["O", 0.5812, 0.3984, 0.7989], ["Sn", 0.1736, 0.677, 0.6596], ["O", 0.7413, 0.5256, 0.8483], ["Sn", 0.9951, 0.96, 0.7134], ["Ta", 0.6772, 0.9892, 0.9367], ["O", 0.0036, 0.0094, 0.9612], ["O", 0.4092, 0.8324, 0.815], ["O", 0.3417, 0.6003, 0.8599], ["O", 0.194, 0.722, 0.9133], ["O", 0.0467, 0.0183, 0.6343], ["O", 0.8569, 0.1291, 0.6344], ["Ta", 0.437, 0.4164, 0.7794], ["O", 0.1038, 0.8772, 0.6896], ["O", 0.5821, 0.5117, 0.7435], ["O", 0.8594, 0.497, 0.7928], ["O", 0.8657, 0.3583, 0.84], ["O", 0.1434, 0.336, 0.8625], ["O", 0.1386, 0.1221, 0.6836], ["Ta", 0.4613, 0.552, 0.715], ["O", 0.3322, 0.2052, 0.6335], ["O", 0.7349, 0.396, 0.743], ["O", 0.4637, 0.4291, 0.8635], ["O", 0.6369, 0.1863, 0.8156], ["Sn", 0.9567, 0.3064, 0.8705], ["O", 0.2151, 0.8597, 0.963], ["Ta", 0.1114, 0.7623, 0.7226], ["O", 0.6641, 0.8203, 0.6341], ["Sn", 0.5013, 0.3465, 0.6581], ["O", 0.844, 0.121, 0.8524], ["O", 0.2708, 0.778, 0.6973], ["O", 0.5461, 0.0245, 0.6349], ["Sn", 0.5726, 0.2141, 0.9262], ["O", 0.6741, 0.4256, 0.6876], ["Sn", 0.8386, 0.4445, 0.6661], ["Ta", 0.3188, 0.4352, 0.8819], ["O", 0.3903, 0.0438, 0.9158], ["O", 0.4153, 0.2349, 0.7533], ["Sn", 0.1192, 0.5347, 0.9311], ["O", 0.2893, 0.4898, 0.6963], ["O", 0.2897, 0.0202, 0.797], ["O", 0.4838, 0.7123, 0.7323], ["O", 0.9702, 0.3942, 0.9061], ["Sn", 0.4565, 0.8707, 0.7241], ["Ta", 0.3353, 0.8729, 0.934], ["Ta", 0.7832, 0.1456, 0.8164], ["O", 0.5719, 0.9355, 0.6895], ["Sn", 0.1973, 0.0948, 0.7722], ["O", 0.668, 0.3489, 0.6357], ["Ta", 0.905, 0.8467, 0.9285], ["Ta", 0.5576, 0.3061, 0.7248], ["O", 0.0158, 0.591, 0.689], ["O", 0.796, 0.1109, 0.9636], ["O", 0.001, 0.2467, 0.6906], ["O", 0.6109, 0.6472, 0.6882], ["O", 0.2842, 0.5227, 0.9165], ["O", 0.5296, 0.5136, 0.6371]]}, "definitions": "The barrier for holes is the channel's valence edge less the insulator's, and that for electrons is the insulator's conduction edge less the channel's. By our own rule, the glass's valence edge passes over one filled level for every 20 anions, which in oxides usually puts it 0.2 to 0.7 eV under the highest, and with nitrogen can put it further. Its conduction edge passes over up to as many empty levels that are spread over fewer than ten atoms.", "run_times": ["r²SCAN and HSE06 on the channel's crystal (4 atoms): 11 s on 16 vCPUs (Intel Xeon).", "melt, quench and vibrations of the glass with PET-MAD, 6 runs (104 atoms): 1,680 to 3,561 s each on 4 vCPUs (AMD EPYC).", "r²SCAN relaxation of the glass in the DFT code, 6 runs (104 atoms): 320 to 1,345 s each on 16 vCPUs (Intel Xeon).", "levels of the glass in the DFT code, once with HSE06 and twice with dielectric-dependent PBE0, 6 runs (104 atoms): 347 to 1,735 s each on 16 vCPUs (Intel Xeon).", "melt and quench of the insulator on the channel with PET-MAD, 10 runs (281 atoms): 1,075 to 1,643 s each on 16 vCPUs (AMD EPYC).", "r²SCAN relaxation of the stack in the DFT code, 10 runs (371 atoms): 473 to 1,008 s each on 16 vCPUs (Intel Xeon)."]}